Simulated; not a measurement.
{"formula": "Ba3Zn4Sn4", "space_group": "Immm", "property": "plasma frequency and Fermi velocity", "method": {"name": "r²SCAN", "program": "The DFT code and BoltzTraP2 26.3.1", "known_error": "In our tests on 28 metals, its plasma frequencies missed the measured ones by 13% in the median and were mostly too high, most of all in the magnets Fe and FeSn, at 1.7 and 2.6 times the measured."}, "notes": ["BoltzTraP2 interpolated the bands from 12677 irreducible k-points. The sums over the Fermi surface are at 300 K, without spin–orbit coupling. The plasma frequency is Drude's, unscreened. All electrons are taken to have one mean free path λ, which isn't calculated. Correlations that make electrons heavier are left out."], "values": {"plasma_frequency_eV": 2.42, "rms_fermi_velocity_1e5_m_per_s": 4.92, "resistivity_times_mean_free_path_1e-16_ohm_m2": 45.6, "lowest_plasma_frequency_eV": 1.09, "highest_plasma_frequency_eV": 2.93, "resistivity_times_mean_free_path_along_best_axis_1e-16_ohm_m2": 31.8, "resistivity_times_mean_free_path_along_worst_axis_1e-16_ohm_m2": 179}, "structure": {"cell": {"a": 4.724, "b": 4.947, "c": 27.159}, "sites": [["Ba", "2a", 0, 0, 0], ["Ba", "4j", 0.5, 0, 0.155], ["Zn", "4i", 0, 0, 0.2505], ["Zn", "4j", 0.5, 0, 0.4017], ["Sn", "4i", 0, 0, 0.4463], ["Sn", "4j", 0.5, 0, 0.3027]], "relaxed_in": "r²SCAN", "starting_structure": "a calculated one from the Alexandria database"}, "ground_state": {"method": "r²SCAN", "program": "dft", "energy_above_hull_meV_per_atom": 12, "magnetic_order": "none"}, "notes_on_the_results": {"notes": ["The plasma frequency is 2.93 eV along a, 2.78 along b and 1.09 along c, with a root mean square of 2.42. On their own k-mesh, these sums have 0.27 states per eV and atom at the Fermi level.", "The resistivity times λ is 31.8 × 10⁻¹⁶ Ω m² along a, 34.8 along b and 179 along c, with a harmonic mean of 45.6."]}, "run_times": {"this_property": ["r²SCAN single point with band energies, 20 runs (11 atoms, 144 k-points): from 15 s (bands at 128 k-points) to 2.6 min (bands at 2,113 k-points) on 16 vCPUs (AMD EPYC), summing to 25 min.", "BoltzTraP2, band interpolation and Boltzmann transport, 5 runs (11 atoms): from 3 s (4 bands, 57 irreducible k-points) to 37 s (5 bands, 2,273 irreducible k-points) on 4 vCPUs (AMD EPYC), summing to 56 s.", "BoltzTraP2, band interpolation and Boltzmann transport, 2 runs (11 atoms, 5 bands): 1.8 min (6,108 irreducible k-points) and 9.2 min (12,677 irreducible k-points) on 32 vCPUs.", "Together these used 13 vCPU-hours."]}}